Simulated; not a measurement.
{"material": "amorphous Hf₃₄Al₃₁Si₂₉La₆ oxynitride with 13% N", "nominal_atomic_percent": {"Al": 11.46, "Hf": 12.57, "La": 2.22, "N": 8.19, "O": 54.83, "Si": 10.72}, "how_its_cells_were_made": "The learned potential PET-MAD-S 1.6 cooled 6 melts of about 100 atoms (starting temperature 4100 to 4500 K) at 90 to 98 K/ps, with its pressure corrected to DFT's, to 45% of their starting temperature, and then to 300 K in a few ps. VASP, in r²SCAN+rVV10 without spin, then relaxed each glass's atoms and volume at 0 K. Springs kept the hot anions from pairing. So fast a quench leaves more disorder than a real glass has, and the composition may really crystallise or unmix.", "cell": "Number 5 of 6. One cell's values scatter about the glass's.", "atoms_in_the_cell": {"Al": 12, "Hf": 13, "La": 2, "N": 8, "O": 57, "Si": 11}, "structure": {"method": "A learned potential's quench, last relaxed in r²SCAN+rVV10 by our DFT code.", "cubic_cell_side_angstrom": 10.833, "positions_angstrom": {"Al": [[8.47, 7.07, 7.29], [2.13, 1.99, 3.63], [3.7, 0.5, 2.14], [8.04, 6.6, 1.09], [1.65, 5.15, 4.35], [0.38, 10.58, 10.56], [8.16, 4.62, 9.45], [2.6, 8.36, 3.57], [8.62, 3.24, 1.24], [0.47, 1.36, 6.45], [6.94, 0.37, 1.54], [10.82, 3.78, 9.94]], "Hf": [[7.95, 8.49, 4.07], [8.23, 1.33, 9.64], [5.51, 6.38, 8.2], [2.7, 8.39, 9.16], [2.77, 4.96, 9.57], [2.36, 6.99, 1.1], [0.2, 10.63, 3.42], [8.21, 5.17, 4.24], [10.49, 7.27, 9.53], [10.72, 4.67, 6.74], [10.69, 7.09, 3.2], [5.05, 8.57, 1.72], [4.93, 6.69, 4.38]], "La": [[5.46, 0.9, 5.17], [5.35, 4.86, 1.33]], "N": [[9.18, 7.85, 0.29], [7.56, 2.12, 5.52], [1.64, 6.64, 9.94], [7.97, 10.76, 7.96], [7.88, 3.04, 8.42], [8.65, 6.61, 2.85], [1.44, 3.57, 0.25], [3.83, 7.06, 2.64]], "O": [[7.83, 9.53, 2.19], [3.63, 1.95, 1.01], [3.84, 1.58, 3.67], [9.44, 1.0, 3.61], [3.49, 5.16, 4.64], [1.25, 8.34, 2.24], [10.53, 5.25, 4.53], [10.11, 6.33, 7.58], [3.61, 9.68, 2.85], [1.75, 4.6, 6.03], [0.96, 1.37, 4.77], [7.83, 10.43, 0.02], [5.29, 10.65, 1.39], [9.53, 8.57, 8.13], [1.57, 0.94, 10.47], [0.79, 9.03, 9.92], [4.94, 5.12, 9.63], [7.76, 4.76, 0.48], [1.72, 3.69, 3.14], [4.54, 1.37, 7.71], [8.21, 6.97, 5.47], [1.87, 1.78, 7.36], [0.8, 5.73, 1.88], [10.02, 0.25, 9.32], [10.22, 10.3, 1.21], [7.38, 9.8, 5.5], [5.12, 5.78, 6.28], [5.48, 10.05, 7.15], [1.9, 8.45, 7.28], [10.19, 3.6, 1.92], [8.09, 3.31, 3.09], [3.19, 2.82, 9.36], [3.57, 8.38, 0.29], [7.42, 1.95, 0.73], [9.94, 8.9, 3.82], [6.32, 7.04, 1.01], [3.36, 10.31, 9.07], [7.56, 5.98, 8.52], [10.56, 10.66, 6.77], [3.6, 8.18, 5.2], [3.29, 5.24, 0.7], [6.27, 5.33, 3.68], [10.06, 2.63, 6.75], [6.87, 1.01, 3.24], [0.89, 4.16, 8.48], [3.23, 10.51, 6.35], [1.54, 6.91, 4.27], [6.99, 8.08, 7.47], [4.55, 7.94, 8.64], [3.91, 3.44, 6.74], [9.81, 5.25, 9.93], [8.6, 4.5, 6.22], [6.01, 8.24, 3.61], [1.72, 0.73, 2.42], [3.22, 5.74, 7.74], [1.56, 9.51, 4.66], [9.54, 2.67, 10.46]], "Si": [[2.47, 9.11, 5.96], [3.26, 2.38, 7.77], [8.1, 1.86, 3.94], [8.34, 2.94, 6.77], [2.45, 2.2, 10.78], [8.83, 9.41, 0.86], [7.03, 9.65, 7.11], [9.58, 10.21, 7.96], [3.51, 4.97, 6.31], [4.11, 10.64, 7.74], [0.84, 4.09, 1.77]]}}, "density": {"method": "The volume that VASP's r²SCAN+rVV10 gave after the learned potential's quench.", "known_error": "It was 4% from the measured density (root mean square) in 45 oxide glasses and dense films.", "g_per_cm3": 5.56}, "thermal_conductivity": {"method": "Calculated by the harmonic theory of Allen and Feldman, in r²SCAN+rVV10 without spin, by our plane-wave PAW DFT code. That relaxed the cell's atoms again at its volume, to 0.003 eV/Å, and found its force constants by perturbation theory, at 500 eV and Γ. They were interpolated to 4×4×4 wavevectors, with the long-ranged forces of the Born charges. A mode's diffusivity sums its couplings to the others by the heat flux, and we gave that sum's delta function a Gaussian's standard deviation of 1.3 meV, which is four spacings of the lower half of the modes. The modes have Bose–Einstein statistics, and the structure is frozen at every temperature. Anharmonicity, the long free paths of sound waves, any electrons' heat and a film's interfaces are left out.", "known_error": "It usually reads low, and it failed its check on films. For about 55 bulk oxide glasses at room temperature, it gave a median 0.8 of the measured value, and 0.65 to 1.1 for eight in ten. About a quarter of those were measured as diffusivities, which we multiplied by our own heat capacities. For 19 oxide and nitride films the median was 0.8 too, but that range was 0.5 to 1.6, and it predicted the changes between one laboratory's films no better than assuming none. In–Zn and In–Ga–Zn oxides read 0.45 to 0.75, and no oxide of Hf or Zr could be checked. Other temperatures are nearly unchecked, and the cold values can be much lower still, as Si₃N₄'s was at 100 K.", "at_300_k_w_per_m_k": 0.793, "along_x_y_and_z_at_300_k_w_per_m_k": [0.773, 0.761, 0.844], "by_temperature_w_per_m_k": {"100 K": 0.333, "150 K": 0.495, "200 K": 0.624, "250 K": 0.721, "300 K": 0.793, "400 K": 0.887, "500 K": 0.941, "600 K": 0.975}}, "dielectric_response": {"method": "Perturbation theory in r²SCAN+rVV10 by our DFT code, on a shifted 2×2×2 mesh, with the ions' part from the harmonic modes at Γ. One soft mode can dominate that part in a cell.", "known_error": "These weren't themselves checked against measurements. In 356 oxide cells both constants were a median 2% above those of a method in VASP, whose static constant erred by about 25% against measured oxides. That one was 1.6 to 1.8 times too high for five of nine films with much La or Zr, and only 0.4 to 0.6 of the four highest measured constants, those of Nb₂O₅, SrTa₂O₆, LaLuO₃ and a bismuth borate.", "electronic_dielectric_constant": 3.51, "static_dielectric_constant": 12.1, "mean_born_charges_e": {"Al": 2.88, "Hf": 4.64, "La": 4.04, "N": -2.56, "O": -2.1, "Si": 3.37}}, "run_times": ["r²SCAN+rVV10 relaxation, perturbation theory with a field and Allen–Feldman sums in our DFT code (103 atoms): 604 s on 16 vCPUs (AMD EPYC)."]}